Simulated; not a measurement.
{"formula": "Sr2FeRhO6", "space_group": "Fm-3m", "property": "magnetocrystalline anisotropy and orbital moments", "method": {"name": "r²SCAN with spin–orbit coupling, by second variation with a local stand-in for r²SCAN's exchange–correlation kernel in the spins' response", "program": "dft", "known_error": "On 20 ferromagnetic metals in our tests, given their measured structures and orders, it had the measured easy direction for 15 and the anisotropy constant within a factor of two for 10, but another order can reverse its sign."}, "notes": ["These values belong to the calculated collinear order, which may well not be the real one, and another order would have others.", "The finest k-mesh has 343 points, with 76 empty bands and a smearing of 0.1 eV.", "By its cubic symmetry the crystal has no anisotropy of second order.", "The remaining notes are on the crystal's structure and ground state.", "r²SCAN+U can choose the wrong magnetic order, or give one to a crystal that really has none."], "caution": "The crystal's structure or ground state is in some doubt; see the notes after the results.", "structure": {"cell": {"a": 7.844}, "sites": [["Sr", "8c", 0.25, 0.25, 0.25], ["Fe", "4a", 0, 0, 0], ["Rh", "4b", 0.5, 0.5, 0.5], ["O", "24e", 0.2521, 0, 0]], "relaxed_in": "r²SCAN+U (U = 2.5 eV on Fe)", "starting_structure": "a calculated one from the Alexandria database"}, "values": {"anisotropy_constant_MJ_per_m3": null}, "ground_state": {"method": "r²SCAN+U", "program": "dft", "energy_above_hull_meV_per_atom": 0, "magnetic_order": "ferromagnetic"}, "notes_on_the_results": {"notes": ["None of the figures below is given as a value, since it is an oxide or a halide that comes out as a metal, which is often false and then spoils the anisotropy.", "Spin–orbit coupling is added to the collinear state by second variation. In r²SCAN the spin moments within atomic spheres are Fe 3.75, Rh 1.08, O 0.25 μB. This calculation leaves out the U, so its moments and gap differ from the ground state's. The net spin moment gives μ₀M = 0.67 T.", "Orbital moments within atomic spheres, in second variation, with the spins along a, and positive where parallel to the atom's spin: Fe 0.020; Rh 0.070; O 0.006 μB.", "The remaining notes are on the crystal's structure and ground state.", "The Rh ions lie on a symmetry axis and, by a rough count from the net moment, may have their d level partly filled. Uniform strains that split it led to no clearly lower state, but no run started from a Jahn–Teller distortion that alternates from ion to ion. So r²SCAN+U could have missed a gap that needs such a distortion, or an order of the orbitals or charges.", "The crystal comes out as a metal with its U, which suits insulators: a U favours moments, and an order of charges or orbitals that would open a gap can be missed.", "The ground state leaves out spin–orbit coupling, which is strong on Rh, and can change or remove the moments, and with them the order and any gap."]}, "run_times": {"this_property": ["r²SCAN single point with force-theorem magnetic anisotropy (10 atoms, 7×7×7 k-mesh, spin-polarised): 19 s on 4 vCPUs (AMD EPYC)."]}}